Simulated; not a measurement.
{"formula": "TiMn3", "space_group": "Cm", "property": "Bader charges", "method": {"name": "r²SCAN, with Bader's analysis of the density", "program": "our DFT code", "known_error": "In our tests on over 100 crystals, our DFT code's and VASP's mean charges of an element differed by 0.01 e in the median, and by about 0.3 e at most, in perchlorates, where our DFT code's match a calculation with all the electrons."}, "notes": ["Sites are numbered by element in the order of the structure's list, and are given only where an element's atoms differ by 0.05 e or more.", "A Bader charge is not an oxidation state: in a salt it's usually smaller, and in an alloy it also counts how the atoms share the space.", "Our own script averages the atoms' charges, and gives any maximum of the density on a bond between two like atoms of a non-metal or metalloid to those atoms.", "Electrons between the atoms, as in an electride, count as an atom's unless the density has a maximum there.", "The remaining notes are on the crystal's structure and ground state.", "r²SCAN can give a metal moments that are too large, or that the real one lacks, and can choose the wrong order.", "r²SCAN's large moments on Mn made several metals' volumes over 5% too large in our tests."], "values": {"mean_charges_e": {"Ti": 1.2, "Mn": -0.4}, "charges_of_unlike_sites_e": {"Mn1": 0.17, "Mn2": -0.49, "Mn3": -0.58, "Mn4": -0.38, "Mn5": -0.37, "Mn6": -0.45, "Mn7": -0.52}, "mean_basin_volumes_Å3": {"Ti": 11.5, "Mn": 15.0}}, "structure": {"cell": {"a": 8.509, "b": 5.061, "c": 7.875, "beta": 90.4}, "sites": [["Ti", "2a", 0, 0, 0], ["Ti", "2a", 0.0056, 0, 0.6419], ["Ti", "2a", 0.312, 0, 0.1484], ["Mn", "2a", 0.3215, 0, 0.5068], ["Mn", "2a", 0.4822, 0, 0.8191], ["Mn", "2a", 0.6525, 0, 0.073], ["Mn", "2a", 0.6599, 0, 0.5732], ["Mn", "2a", 0.8332, 0, 0.3187], ["Mn", "4b", 0.0738, 0.2416, 0.3255], ["Mn", "4b", 0.2448, 0.2448, 0.8269]], "relaxed_in": "r²SCAN", "starting_structure": "a calculated one, made by putting other elements into a structure from the Materials Project or the Crystallography Open Database and relaxing it with the learned potential PET-OMat"}, "ground_state": {"method": "r²SCAN", "program": "our DFT code", "energy_above_hull_meV_per_atom": 4, "magnetic_order": "antiferromagnetic"}, "notes_on_the_results": {"notes": ["The remaining notes are on the crystal's structure and ground state.", "The crystal's relaxation began in space group P3m1 with 12 atoms in the primitive cell, and didn't keep that symmetry."]}, "run_times": {"this_property": ["Our DFT code, r²SCAN single point with Bader charges (24 atoms, 280 k-points, spin-polarised): 3.2 min on 16 vCPUs (AMD EPYC)."]}}